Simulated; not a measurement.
{"formula": "Ba2GeO4", "space_group": "P2_1/c", "property": "doping limits", "method": {"name": "r²SCAN supercells of the charged native defects, at one k-point, corrected for their size, and set against HSE06's band edges", "program": "VASP 6.6.1, with our DFT code for the band edges and the permittivity, and pydefect 0.10.1 for the correction", "known_error": "Where two crystals' limits differed by 0.75 eV or more, the one with the lower value had reached the higher measured carrier density in 26 of 26 p-type pairs, mostly against three oxides, and 36 of 47 n-type ones, and in wide gaps the limits can be too hopeful by 0.7 eV or more."}, "notes": ["The limits are from vacancies of Ba, Ge and O; the vacancy of a whole GeO₄ ion; interstitial Ba, Ge and O; the antisites O on Ba, O on Ge, Ba on O, Ge on O and Ge on Ba. Of the sites of O, only three were calculated. Net charges are in brackets, with any spin. With its electrons paired, each is taken at its usual charges, or, if it has none, at growing charges of both signs, up to one that is too great for it, and beyond 4 only as far as its ions' full charges lead. Unpaired electrons are tried where one of those states has a level for them. A listed state needn't be the defect's stable one anywhere in the gap, and at a high charge may include carriers that the host traps beside it. No molecular ion was calculated as an interstitial. The supercell has 56 atoms, and its images lie 9.7 Å apart. There, at one mean-value k-point, away from Γ, VASP relaxed 110 defect structures with PBEsol, and then, with r²SCAN, each defect's best at each charge that it held. A relaxation stops, often at its first step in the second functional, once it is predicted to gain under 4 meV more in the first or 8 meV in the second, and that gain is counted. One that runs out of steps may have up to 50 meV left. The size correction (after Kumagai and Oba) uses a static permittivity of 13 to 21 by axis.", "A limit is the Fermi level at which the first of these native defects costs nothing, and says nothing of whether a dopant dissolves or is shallow.", "The remaining notes are on the crystal's structure and ground state.", "The gap in r²SCAN is typically 20 to 30% too narrow, by our tests."], "values": {"host_band_gap_eV": 5.83, "p_type_limit_above_valence_band_eV": 1.11, "n_type_limit_below_conduction_band_eV": null, "growth_for_these_limits": "the best for each doping"}, "structure": {"cell": {"a": 6.01, "b": 7.61, "c": 11.832, "beta": 118.13}, "sites": [["Ba", "4e", 0.0355, -0.0012, 0.3028], ["Ba", "4e", 0.3192, 0.658, 0.5793], ["Ge", "4e", 0.336, 0.2209, 0.5805], ["O", "4e", 0.1459, 0.1805, 0.1399], ["O", "4e", 0.231, 0.1826, 0.9269], ["O", "4e", 0.299, 0.5074, 0.073], ["O", "4e", 0.3457, 0.7222, 0.3249]], "relaxed_in": "r²SCAN", "starting_structure": "a calculated one from the Alexandria database"}, "ground_state": {"method": "r²SCAN", "program": "our DFT code", "energy_above_hull_meV_per_atom": 0, "magnetic_order": "none"}, "notes_on_the_results": {"notes": ["Aligned by the mean electrostatic potential, HSE06's valence-band top lies 0.78 eV below r²SCAN's, and its conduction-band bottom 0.21 eV above r²SCAN's, whose gap is 4.83 eV with the supercell's settings. The chemical potentials are bounded by the crystal's competing phases, calculated in our DFT code with r²SCAN at 0 K, and by O₂ at 1000 K and 1 bar, with free energies from CODATA and the NIST-JANAF tables. Any lower form of its own formula is ignored.", "p-type limit: 1.11 eV, counted from the valence-band top into the gap. With the Fermi level there, the O vacancy (2+) and the GeO₄ vacancy (4+) cost nothing. This is in the growth that favours p-type doping most, with chemical potentials, counted from the elements at 0 K, of −5.11 eV for Ba, −4.41 eV for Ge and −1.10 eV for O, in equilibrium with O₂ gas at 1000 K and 1 bar.", "In that growth, with the Fermi level at the valence-band top, the formation energies, in the order in which the donors would pin it, are −2.22 eV for the O vacancy (2+), −4.44 eV for the GeO₄ vacancy (4+), −1.77 eV for the GeO₄ vacancy (3+, spin 1/2), −2.16 eV for Ba on O (4+), −0.01 eV for Ge on O (4+), 0.10 eV for Ge on Ba (2+), 0.78 eV for interstitial Ge (3+, spin 1/2), 1.72 eV for interstitial Ge (4+), 1.40 eV for Ba on O (3+, spin 1/2), 0.67 eV for the O vacancy (+, spin 1/2), 2.03 eV for Ge on O (3+, spin 1/2), 1.85 eV for interstitial Ge (2+), 3.94 eV for Ba on O (2+), 4.03 eV for Ge on O (2+), 4.22 eV for O on Ge (2+), 2.39 eV for Ge on Ba (+, spin 1/2), 3.99 eV for O on Ge (+, spin 1/2), 4.65 eV for O on Ba (+, spin 1/2), 5.22 eV for interstitial Ge (+, spin 1/2), 7.61 eV for Ge on O (+, spin 1/2) and 8.48 eV for Ba on O (+, spin 1/2). Where a defect costs more at a greater charge, by these energies it never takes that charge with the Fermi level in the gap. For interstitial Ba (2+), a lower form of interstitial Ge (4+), a lower form of Ge on O (4+), Ge on O (6+) and Ge on O (5+) there is only a rough estimate from PBEsol, by which each would pin the Fermi level later. Around the O vacancy (2+), one O atom nearby moves 1.1 Å towards the site, and then has 2 Ge at 1.87 to 1.94 Å and 1 Ba at 2.76 Å, while one other O atom moves 0.7 Å away from the site.", "n-type limit: not settled, since the whole cell rearranged around one form of O on Ba (4−), which might pin first. The structures that did settle put it at 1.09 eV or more, counted from the conduction-band bottom into the gap. With the Fermi level at that value, the Ba vacancy (2−) costs nothing. This is with chemical potentials, counted from the elements at 0 K, of −1.77 eV for Ba, −0.06 eV for Ge and −3.86 eV for O, in equilibrium with solid Ba₃GeO₅ from the Materials Project and solid BaGe₂ from the Materials Project.", "In that growth, with the Fermi level at the conduction-band bottom, the formation energies, in the order in which the acceptors would pin it, are −2.17 eV for the Ba vacancy (2−), −1.51 eV for interstitial O (2−), −2.90 eV for the Ge vacancy (4−), −1.93 eV for O on Ba (4−), −1.23 eV for Ge on O (4−), −0.14 eV for the Ge vacancy (3−, spin 1/2), −0.11 eV for Ge on O (3−, spin 1/2), 0.39 eV for O on Ba (3−, spin 1/2), 0.34 eV for Ge on O (2−), 1.17 eV for O on Ge (4−), 2.94 eV for O on Ge (3−, spin 1/2), 2.81 eV for O on Ba (2−), 1.63 eV for interstitial O (−, spin 1/2), 1.72 eV for Ge on O (−, spin 1/2), 6.10 eV for O on Ge (2−), 3.38 eV for the Ba vacancy (−, spin 1/2), 7.08 eV for O on Ba (−, spin 1/2) and 9.05 eV for O on Ge (−, spin 1/2). For O on Ge (6−), Ba on O (2−) and Ba on O (4−) there is only a rough estimate from PBEsol, by which each would pin the Fermi level later. Around the Ba vacancy (2−), its 6 nearest O (at first 2.55 to 3.06 Å away) move by 0.1 to 0.4 Å outwards.", "HSE06 often falls short in a gap this wide. DD-RSH-CAM, a hybrid whose exact exchange follows the crystal's screening in r²SCAN, puts the band edges 7.6 eV apart, by our DFT code and without spin–orbit coupling. In oxides that is often 0.5 eV or more too wide. With its edges in place of HSE06's, the same defects would give a p-type limit of 2.31 eV. In our tests on four oxides and nitrides, published n-type limits lay within about 0.2 eV of DD-RSH-CAM's, and three p-type ones between the two hybrids'.", "O on Ba (2+), O on Ge (4+) and O on Ge (3+) are left out, since each doesn't hold that charge here, and takes electrons from the valence band or from distant atoms. Whether a defect holds a charge was tested only in PBEsol or r²SCAN, so a state that is left out might be held with the Fermi level between r²SCAN's band edge and HSE06's. A hole or an electron in a wide orbital that is made of a band's own states is taken to move with that band's edge from r²SCAN to HSE06. The formation energies above include that change, which is 0.78 eV for the Ba vacancy (−, spin 1/2)."]}, "run_times": {"this_property": ["Our DFT code, r²SCAN single point (28 atoms, 24 k-points): 15 s on 4 vCPUs (AMD EPYC).", "Our DFT code, HSE06 single point with band energies (28 atoms, 12 k-points, bands at 1 k-point): 2.2 min on 16 vCPUs (AMD EPYC).", "Our DFT code, r²SCAN single point with band energies (28 atoms, 40 k-points, bands at 4 k-points): 11 s on 16 vCPUs (AMD EPYC).", "Our DFT code, r²SCAN DFPT Γ-point phonons, permittivity and Born charges with their ground state (28 atoms, 24 k-points, further k-points of its own for the field's response): 2.0 min on 16 vCPUs (AMD EPYC).", "pydefect, finite-size charge corrections, 149 runs: 2 to 3 s each on 4 vCPUs, summing to 5.0 min.", "Our DFT code, r²SCAN DFPT permittivity and Born charges with their ground state (28 atoms, 24 k-points, further k-points of its own for the field's response): 26 s on 16 vCPUs (AMD EPYC).", "Our DFT code, RPA@r²SCAN dielectric matrix at one q-point with its ground state (28 atoms, 2 k-points, 1,991 empty bands, 150 eV screening cutoff): 1.7 min on 16 vCPUs (Intel Xeon).", "Our DFT code, DD-RSH-CAM single point (28 atoms, 12 k-points): 86 s on 16 vCPUs (Intel Xeon).", "Our DFT code, DD-RSH-CAM's screened stand-in single point with band energies (28 atoms, 12 k-points, bands at 1 k-point): 2.1 min on 16 vCPUs (Intel Xeon).", "Its runs, timed or not, include those on the perfect crystal, and any on an element, but not those behind its hull of competing phases."]}}